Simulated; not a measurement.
{"formula": "Cr6C3N", "space_group": "C2/m", "property": "altermagnetism and spin splitting", "method": {"name": "r²SCAN", "program": "dft", "known_error": "Its classing of a given order agreed with a second analysis for all 137 antiferromagnets in our tests, so it is as sure as the calculated order and structure."}, "notes": ["These values belong to the calculated collinear order, which may well not be the real one, and another order would have others.", "The remaining notes are on the crystal's structure and ground state.", "r²SCAN can give a metal moments that are too large, or that the real one lacks, and can choose the wrong order.", "r²SCAN puts the magnetic metals Cr, Fe and Co too low in energy beside many of their compounds, so this crystal's energy above the hull may be too high."], "caution": "The crystal's structure or ground state is in some doubt; see the notes after the results.", "structure": {"cell": {"a": 9.458, "b": 2.804, "c": 7.091, "beta": 94.93}, "sites": [["Cr", "4i", 0.0883, 0, 0.2615], ["Cr", "4i", 0.3546, 0, 0.4039], ["Cr", "4i", 0.3594, 0, 0.0615], ["C", "2a", 0, 0, 0], ["C", "4i", 0.2595, 0, 0.7839], ["N", "2c", 0, 0, 0.5]], "relaxed_in": "r²SCAN", "starting_structure": "a calculated one from the Alexandria database"}, "values": {"is_altermagnet": false, "largest_spin_moment_within_a_sphere_μB": 1.91}, "ground_state": {"method": "r²SCAN", "program": "dft", "energy_above_hull_meV_per_atom": 66, "magnetic_order": "antiferromagnetic"}, "notes_on_the_results": {"notes": ["In the calculated order, spins are opposed in all of the Cr2–Cr3 pairs at 2.43 Å and in half of the Cr3–Cr3 pairs at 2.59 Å. An element's sites are numbered as they come in the structure. The real crystal's pattern can be another.", "It isn't an altermagnet, since a translation takes one spin's atoms to the other's, which makes the two spins' bands the same at every k-point. None of the orders that were searched is one.", "The remaining notes are on the crystal's structure and ground state.", "In its magnetic order, a distortion strains the crystal by up to 0.5% and shifts atoms by up to 0.02 Å, which is averaged out in the structure that is given."]}}